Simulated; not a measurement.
{"property": "adsorption energy", "adsorbate": "WCl6", "adsorbate_name": "tungsten hexachloride", "adsorbate_formula": "Cl6W", "surface": "bare NiSi(010), in the setting Pnma, whose b is the shortest axis", "series": ["Adsorption of compounds of W on bare NiSi(010), in the setting Pnma, whose b is the shortest axis, changing the ligands", "Adsorption of WCl6 on bare silicides and aluminides, changing the compound"], "definition": "The energy of the slab with one adsorbate, less those of the relaxed clean slab and the free adsorbate, so that a negative one means binding. It has no zero-point, thermal or spin–orbit term.", "method": "Plane-wave PAW DFT, with a dipole correction and Gaussian smearing of 0.2 eV, extrapolated to none. r²SCAN+rVV10 relaxed the slabs at a cutoff of 570 eV with a shifted 2×2 mesh, and their energies are single points with a shifted 3×3 mesh. rev-vdW-DF2 and vdW-DF2 each relaxed the lowest structure and its references again, with no search of its own (so a looser form may be lower in it) and with the slab scaled to its own lattice, at 510 eV (570 for vdW-DF2). The free adsorbate is in a box, at Γ with 0.01 eV of smearing. The DFT code's cutoffs are the middle of a smooth edge, and its single points have its search for lower electronic states. Its runs with the adsorbate are spin-polarised, with a free moment.", "slab": "The slab was cut from the bulk crystal, with 5 atomic layers. The lowest 2 are held at the bulk's places. Its cell has 40 Ni and 40 Si, and one adsorbate on one side, which is 0.89 per nm².", "search": "The learned potential PET-MAD with D3 and another learned potential proposed poses from 240 starts and 48 further moves. DFT took a few steps in 12 trials, and went on to relax 3. The search was for the whole molecule, and didn't look for its reactions, whose products may lie much lower. Starts were put in contact, so a barrier may lie between the gas and a structure here.", "known_errors": "This sort of face wasn't checked against measurements. On others r²SCAN+rVV10 mostly bound small adsorbates too strongly, with mean errors of 23% for atoms, radicals and CO on bare metals, 31% for other molecules there and 41% on bare conducting compounds. Against the RPA on its own structures, on Cu, Ru, Mo and TiN, r²SCAN+rVV10 bound molecules more strongly by 0.42 eV on average (44%, in 38 cases), and atoms and radicals by 0.45 eV (12%, in 17). rev-vdW-DF2 did so by 21% and 13%. In 70 random cases, two searches that were at least as thorough as this one differed by over 0.05 eV in five (by up to 1.2 eV, or about 50%), and in a sixth only one of them found a minimum with the molecule whole. So a lower structure is missed in a few per cent or more. In 25 cases, 1.3 to 2 times the area moved the energy by 0.02 eV on average (1%), and 0.19 at most. On ten metallic faces two more held layers moved CO's and O's energies by 0.06 eV on average (2%), and by 0.13 at most.", "notes": ["This five-layer slab takes a (1×2) distortion of up to 0.5 Å, which is calculated and not a measured one, and an adsorbate can change it.", "The energies here count from a higher, metastable form."], "doubts": ["Some of these results are doubtful; see the notes after them."], "adsorption_energy_eV": {"r²SCAN+rVV10": -3.53, "rev-vdW-DF2": -2.82, "vdW-DF2": null}, "why_null": {"vdW-DF2": "It didn't keep this form in that functional. It is split into Cl5W (bonded to the surface's Ni and Si) and Cl (bonded to the surface's Si). Within the adsorbate 1 W–Cl bond opened."}, "agreement": "The 2 functionals agree on the sign. They span 0.71 eV, or 20% of r²SCAN+rVV10's value.", "lower_product_from_another_start": {"about": "So in r²SCAN+rVV10 the whole adsorbate is at best metastable. The barrier to this wasn't calculated and may be high, and other products may lie lower.", "spin": "Unlike the main structure, this one was calculated without spin, and wasn't tested for a magnetic state.", "binding": "It is split into Cl4W (bonded to the surface's Ni and Si) and 2 × Cl (bonded to the surface's Si). Within the adsorbate 2 W–Cl bonds opened.", "energy_from_the_same_zero_eV": {"r²SCAN+rVV10": -5.02, "rev-vdW-DF2": null, "vdW-DF2": -3.06}, "why_null": {"rev-vdW-DF2": "In that functional the slab distorted far from the adsorbate, so its energy isn't that of binding alone."}}, "log10_of_the_desorption_rate_per_s": {"about": "Only an estimate, which takes the binding energy for the barrier. Its prefactor of 1e16 per second is assumed, and could be off by two or three powers of ten. Each 0.1 eV of error in the energy is about another, and r²SCAN+rVV10 mostly binds too strongly, so the true rate is probably higher, and may lie outside the range. A reaction may come first.", "150 °C": {"r²SCAN+rVV10": -26, "range_over_the_functionals": [-26, -18]}, "300 °C": {"r²SCAN+rVV10": -15, "range_over_the_functionals": [-15, -9]}}, "in_r²SCAN+rVV10": {"geometry": {"about": "A bond here is a distance within 0.4 Å of the sum of two covalent radii, or 0.3 Å with H.", "binding": "Its W is bonded to 1 Si of the surface; 3 of its Cl are each bonded to 1 Ni of the surface; 2 of its Cl are each bonded to 1 Si of the surface.", "bonds_to_the_surface": {"adsorbate W (which had bonds to 6 Cl) to surface Si": {"ang": [2.5], "bond_index_ICOBI": [0.68]}, "adsorbate Cl (which had bonds to 1 W) to surface Ni": {"ang": [2.29, 2.34, 2.39], "bond_index_ICOBI": [0.22, 0.23, 0.19]}, "adsorbate Cl (which had bonds to 1 W) to surface Si": {"ang": [2.19, 2.2], "bond_index_ICOBI": [0.65, 0.62]}}, "height_of_its_lowest_Cl_over_the_outermost_Ni_and_Si_ang": 2.01, "its_most_changed_bonds_free_and_adsorbed_ang": {"W–Cl": [[2.291, 2.683], [2.291, 2.651], [2.291, 2.566], [2.291, 2.499]]}, "largest_move_in_the_slab_but_for_H_ang": {"Ni": 0.32}, "shortest_distance_to_its_periodic_images_ang": 5.2}, "parts_of_the_energy_eV": {"straining_the_slab": 0.44, "straining_the_adsorbate": 4.97, "between_its_periodic_images_without_the_slab": -0.01, "joining_the_two_in_those_shapes": -8.93}, "rVV10's_term_within_the_whole_eV": -0.86, "bader_charges_e": {"net_on_the_adsorbate's_atoms": -1.81, "at_its_closest_bonds_before_and_after": {"adsorbate W (which had bonds to 6 Cl)": [2.55, 1.61], "surface Si": [0.28, 0.42], "adsorbate Cl (which had bonds to 1 W)": [-0.42, -0.53], "surface Ni": [-0.53, -0.25]}}, "dipole_of_the_free_adsorbate_debye": 0.0, "work_function_clean_and_covered_eV": [4.81, 5.49], "d_band_centre_of_the_clean_site_from_the_fermi_level_eV": {"Ni": -1.97}, "moments_muB": {"free_adsorbate": 0.0, "clean_slab": 0.0, "slab_with_the_adsorbate": 0.98, "of_which_on_the_adsorbate_by_hirshfeld": 0.96}, "other_relaxed_structures": [{"binding": "1 of its Cl is bonded to 1 Ni of the surface; 2 of its Cl are each bonded to 1 Si of the surface.", "closest_bonds": ["adsorbate Cl (which had bonds to 1 W) to surface Ni, 2.29 Å", "adsorbate Cl (which had bonds to 1 W) to surface Si, 2.22 Å"], "spin": "Unlike the main structure, this one was calculated without spin, and wasn't tested for a magnetic state.", "energy_from_the_same_zero_eV": -2.58}], "structure": {"about": "In Å, from the slab's nearest atom, with z along the outward normal.", "cell_ang": [[10.179, 0.0, 0.0], [0.0, 11.095, 0.0], [0.0, 0.0, 28.0]], "adsorbate": ["W 3.11 -1.49 2.06", "Cl 1.45 -3.58 2.38", "Cl 5.55 -0.68 2.06", "Cl 4.58 -3.51 2.05", "Cl 3.05 -1.70 4.36", "Cl 0.56 -0.76 1.97", "Cl 3.02 0.92 2.36"], "nearest_atoms_of_the_slab": ["Si 0.00 0.00 0.00", "Si 5.09 0.01 0.03", "Ni 3.34 1.49 0.17", "Ni 0.88 -4.30 0.23", "Ni 5.82 -4.14 0.11", "Si 2.45 -2.68 -0.04", "Ni 3.38 -4.96 -0.11", "Ni 3.49 -1.05 -1.31", "Si 4.39 -3.30 -1.46", "Ni 0.94 -1.59 -1.50", "Ni 0.82 2.24 -0.16", "Si 5.18 -6.44 -0.10", "Ni 6.01 -1.65 -1.46", "Ni 5.95 2.20 -0.19", "Si 7.59 -2.80 -0.16", "Si 2.60 3.73 -0.08", "Ni -1.72 1.46 -0.04"]}}, "as_the_other_functionals_relaxed_it": {"rev-vdW-DF2": {"lattice_longer_by_percent": 0.9, "binding": "Its W is bonded to 1 Si of the surface; 3 of its Cl are each bonded to 1 Ni of the surface; 2 of its Cl are each bonded to 1 Si of the surface. Within the slab 4 Ni–Si bonds formed.", "bond_from_its_W_to_Si_ang": 2.48, "clean_slab's_largest_move_from_r²SCAN+rVV10's_scaled_one_ang": 0.5}}, "orbital_levels_from_the_vacuum_eV": {"about": "An empty level within 1.2 eV of the vacuum is left out.", "r²SCAN+rVV10": {"free_adsorbate": {"highest_filled": -8.13, "lowest_empty": -5.73}}}, "notes_on_the_results": {"doubts": ["In rev-vdW-DF2 an atom of the slab far from the adsorbate moved by 0.4 Å, so that value may depend on the size of the cell, and compare two forms of the slab."]}, "runs_below": "They are those on the slab with its adsorbate, and any that ran out of memory. The references' had like inputs, and are left out with their warnings. The first steps were stopped after six on purpose, which the DFT code can call a failure.", "run_times": ["relaxations with a learned potential, and not DFT (87 atoms): 28 s on one shared H100.", "search for poses with the learned potential PET-MAD-S 1.6.0 and D3 (87 atoms): 765 s on 16 vCPUs (Intel Xeon).", "r²SCAN+rVV10 first steps from several poses in the DFT code, 4 runs (87 atoms): 308 to 2,060 s each on 8 vCPUs (AMD EPYC, Intel Xeon).", "r²SCAN+rVV10 relaxation, 3 runs (87 atoms): 220 to 514 s each on 8 vCPUs (AMD EPYC, Intel Xeon).", "r²SCAN+rVV10 single point, 2 runs (87 atoms): 1,083 to 1,202 s each on 16 vCPUs (Intel Xeon).", "r²SCAN+rVV10 single point, 2 runs (87 atoms): 490 to 950 s each on 8 vCPUs (AMD EPYC).", "rev-vdW-DF2 relaxation, 2 runs (87 atoms): 107 to 345 s each on 8 vCPUs (AMD EPYC).", "rev-vdW-DF2 single point (87 atoms): 213 s on 16 vCPUs (AMD EPYC).", "run in the DFT code that needed more memory: 229 s on 8 vCPUs (Intel Xeon).", "vdW-DF2 relaxation (87 atoms): 1,645 s on 16 vCPUs (Intel Xeon).", "vdW-DF2 single point (87 atoms): 748 s on 16 vCPUs (Intel Xeon).", "rev-vdW-DF2 single point (87 atoms): 94 s on 8 vCPUs (AMD EPYC).", "vdW-DF2 relaxation (87 atoms): 590 s on 8 vCPUs (Intel Xeon).", "vdW-DF2 single point (87 atoms): 109 s on 8 vCPUs (AMD EPYC)."]}